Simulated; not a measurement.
{"formula": "CaZnGe2O6", "space_group": "C2/c", "property": "point defect", "of": {"defect": "Ge vacancy"}, "method": {"name": "HSE06 supercell at one k-point, with the atoms held where r²SCAN left them after a search in PBEsol, and corrected for its size", "program": "VASP 6.6.1, with our DFT code for the band gap and the permittivities, and pydefect 0.10.1 for the correction", "known_error": "This sort of defect wasn't checked systematically, but donors' levels deeper than 0.1 eV were 0.3 eV from measured ones on average, and anion vacancies' 0.5 eV; it binds localised holes less deeply than our study in r²SCAN, by up to 2 eV in the widest gaps."}, "notes": ["Charges from +2 to −4 were calculated, in a supercell of 80 atoms whose images lie 10.2 Å apart. There, at one mean-value k-point, away from Γ, VASP relaxed 70 defect structures with PBEsol, and then, with r²SCAN, the best at each charge that the defect held. A relaxation stops, often at its first step in the second functional, once it is predicted to gain under 4 meV more in the first or 8 meV in the second, and that gain is counted. One that runs out of steps may have up to 50 meV left. The size correction (after Kumagai and Oba) uses a static permittivity of 9.9 to 10.4 by axis.", "At a charge of −2 or above, the vacancy's holes can bond the anions around it in many ways. So further starting structures brought those anions together, or moved one towards the empty site. The most promising new structures, if any, were also relaxed in r²SCAN, and count where it finds them clearly lower. A still lower one isn't ruled out.", "Each charge's spin was chosen at a k-point that splits degenerate levels, and in PBEsol unless another came close there, so a higher one may be the true one. Only the nearest neighbours are listed, so longer bonds may be left out.", "The remaining notes are on the crystal's structure and ground state.", "The gap in r²SCAN is typically 20 to 30% too narrow, by our tests."], "caution": "Some of these results are doubtful; see the notes after them.", "values": {"host_band_gap_eV": 4.5, "stable_charges": null, "transition_levels": [{"charges": "+2/0", "above_valence_band_eV": 1.18, "below_conduction_band_eV": 3.32}, {"charges": "0/-1", "above_valence_band_eV": 2.29, "below_conduction_band_eV": 2.22}, {"charges": "-1/-2", "above_valence_band_eV": null, "below_conduction_band_eV": null}, {"charges": "-2/-4", "above_valence_band_eV": null, "below_conduction_band_eV": null}]}, "structure": {"cell": {"a": 10.173, "b": 8.958, "c": 5.434, "beta": 105.26}, "sites": [["Ca", "4e", 0, 0.1956, 0.25], ["Zn", "4e", 0, 0.5916, 0.25], ["Ge", "8f", 0.2157, 0.0986, 0.7732], ["O", "8f", 0.1085, 0.4076, 0.1343], ["O", "8f", 0.1372, 0.2631, 0.6564], ["O", "8f", 0.1413, 0.0294, 0.0153]], "relaxed_in": "r²SCAN", "starting_structure": "a measured one from the Crystallography Open Database"}, "ground_state": {"method": "r²SCAN", "program": "our DFT code", "energy_above_hull_meV_per_atom": 10, "magnetic_order": "none"}, "notes_on_the_results": {"notes": ["VASP then ran HSE06 on eight of the defect's structures and on the perfect cell, with the atoms held. Those are the states that were stable in r²SCAN or might become so, and the hybrid hasn't tested any other charge. The valence-band top is the perfect cell's highest level, moved by r²SCAN's step from its k-point to the true top, and the gap of 4.5 eV is HSE06's by our DFT code.", "The study in r²SCAN has these doubts. The closed shell at a charge of −2 came out unstable beside a stable open one, from whose structure it wasn't started. So a lower form or spin of it may have been missed, and its energy and levels aren't settled. That charge may be the lowest in mid-gap, so the energy there isn't settled. By this method a hole also traps itself in the perfect crystal, by 0.47 eV, so no more than the rest of its depth binds it to the defect. The hybrid ran only on its structures, so a level beside a charge of −2 isn't settled here either.", "As the Fermi level rises through the gap, the defect's charge seems to go from +2 to 0, then −1, then −2, then −4. (+2/0) lies 1.18 eV above the valence-band top and 3.32 eV below the conduction-band bottom. It takes more than one electron at once, but there the charge +1 lies 0.00 eV higher, so near that a negative U isn't shown. (0/−1) lies 2.29 eV above the valence-band top and 2.22 eV below the conduction-band bottom. (−1/−2) isn't settled, and came out 3.01 eV above the valence-band top and 1.49 eV below the conduction-band bottom. (−2/−4) isn't settled, and came out 3.12 eV above the valence-band top and 1.38 eV below the conduction-band bottom. It takes more than one electron at once (negative U), and there the charge −3 lies 0.19 eV higher.", "Counting from the valence-band top, the study from r²SCAN's energies, in the same gap, has (+2/+1) at 0.81 eV; (+1/0) at 1.19 eV; (0/−1) at 2.29 eV; (−1/−3) unsettled at 2.82 eV; (−3/−4) at 3.29 eV. That study's energy at a charge of −3 isn't plain r²SCAN's, whose self-interaction tends to spread a carrier. The trapped hole's energy is taken from its orbital, as calculated in the same structure without that carrier. Not all of that study's levels are settled.", "At a charge of −4, one Ge atom nearby moves 1.8 Å, to lie between two empty sites, and then has 6 O at 1.83 to 2.05 Å. At a charge of −2, one O atom nearby moves 1.8 Å, and then has 1 O at 1.47 Å. At a charge of −1, with one unpaired electron and 92% of the atoms' spin on two O, one O atom nearby moves 1.9 Å, into the empty site, and then has 1 O at 1.35 Å. At a charge of 0, with two unpaired electrons and 90% of the atoms' spin on two O, one O atom nearby moves 1.6 Å, into the empty site, and then has 1 O at 1.25 Å. At a charge of +2, one O atom nearby moves 1.6 Å, into the empty site, and then has 2 O at 1.38 to 1.47 Å, while one other O atom moves 1.5 Å, and 4 atoms have between them formed 3 O–O bonds of 1.38 to 1.47 Å.", "At a charge of +1, HSE06 leaves a force of 1.9 eV/Å, net of any in the perfect cell, on an atom of a localised state that misses being stable by 0.00 eV, so that state might gain up to some tenths of an eV by relaxing. With self-interaction taken out, the study in r²SCAN traps a hole 3.29 eV from the valence-band top, at a charge of −3. Methods can differ by half an eV or more on such a carrier, even on one structure.", "HSE06 often makes so wide a gap too narrow, by a few tenths of an eV or, in the widest, by over 2 eV, so levels may lie further from one edge or both than is given, and one just inside the true gap may be missed."]}, "run_times": {"this_property": ["Our DFT code, r²SCAN single point (20 atoms, 45 k-points): 20 s on 4 vCPUs (Intel Xeon Platinum 8488C).", "Our DFT code, HSE06 single point with band energies (20 atoms, 30 k-points, bands at 1 k-point): 74 s on 16 vCPUs (Intel Xeon).", "Our DFT code, r²SCAN single point with band energies (20 atoms, 90 k-points, bands at 4 k-points): 11 s on 4 vCPUs (AMD EPYC).", "Our DFT code, r²SCAN DFPT Γ-point phonons, permittivity and Born charges with their ground state (20 atoms, 45 k-points, further k-points of its own for the field's response): 44 s on 16 vCPUs (AMD EPYC).", "pydefect, finite-size charge corrections, 75 runs: 2 to 5 s each on 4 vCPUs, summing to 3.1 min.", "Its runs, timed or not, include those on the perfect crystal, and the semilocal search for the defect's structures."]}}